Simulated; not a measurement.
{"formula": "CaNiP2", "space_group": "I-4m2", "property": "optical response and colour of a metal", "method": {"name": "r²SCAN", "program": "dft", "known_error": "In our tests on 21 metals, its reflectance near 633 nm missed the measured one by 4 percentage points in the median, but by 19 to 28 in copper, TiN and AuAl₂, and in an earlier test by 38 in VN."}, "notes": ["The spectrum is that of independent particles, without local fields or spin–orbit coupling. The free electrons' damping isn't calculated, but taken as 0.1 eV. The transitions between bands are smeared by 0.1 eV, and their lifetimes, which would smooth peaks and dips, are left out.", "A reflectance is a flat surface's at normal incidence, and the colour is that of its mirror reflection in daylight. They and ε are means over polarisations. The film is free-standing and has that mean ε, and the sunlight is AM1.5G. The sphere is far smaller than the wavelength, and a value for a range is a mean over photon energy. The dip is the lowest clear local minimum from 390 to 750 nm, and its place is only rough.", "The lowest plasmon is taken as the first energy at which ε₁ rises through zero with an ε₂ under 2, or under 5 if that zero is sharp. The strongest peak of energy loss can lie far higher."], "structure": {"cell": {"a": 3.872, "c": 9.058}, "sites": [["Ca", "2a", 0, 0, 0], ["Ni", "2c", 0, 0.5, 0.25], ["P", "4e", 0, 0, 0.3766]], "relaxed_in": "r²SCAN", "starting_structure": "a calculated one from the Alexandria database"}, "values": {"unscreened_plasma_energy_of_free_electrons_eV": 5.01, "least_unscreened_plasma_energy_over_polarisations_eV": 4.5, "polarisation_of_plasmon_and_onset": "along c", "lowest_plasmon_eV": 4.28, "interband_onset_eV": null, "width_of_clear_window_above_plasmon_eV": 0.0, "reflectance_percent": {"450 nm": 32, "550 nm": 28, "633 nm": 42, "650 nm": 45}, "permittivity_at_633_nm": {"ε1": -1.8, "ε2": 6.9}, "dip_in_reflectance": {"wavelength_nm": 550, "reflectance_percent": 28}, "interband_ε2": {"0.5 eV": 24, "0.75 eV": 34, "1 eV": 14, "1.25 eV": 11, "1.5 eV": 11, "2 eV": 6.4, "3 eV": 7.6, "5 eV": 7.2}, "plasmonic_quality_−ε1/ε2_at_633_nm": 0.26, "colour_CIELAB": {"L*": 64, "a*": 9, "b*": 0, "C*": 9}, "sunlight_absorbed_by_an_opaque_piece_percent": 48, "daylight_through_a_10_nm_film_percent": 52, "width_of_hyperbolic_range_eV": 0.0, "absorption_of_a_small_sphere_in_water_um2_per_um3": {"400 to 700 nm": 22, "700 to 1350 nm": 11}, "mean_interband_ε2_from_800_to_2500_nm": 20}, "ground_state": {"method": "r²SCAN", "program": "dft", "energy_above_hull_meV_per_atom": 94, "magnetic_order": "none"}, "notes_on_the_results": {"notes": ["The free electrons' plasma energy is 5.01 eV (4.5 across c and 5.9 along c). The plasmon is given for light polarised along c, where the crystal conducts best. That polarisation's ε₁ first rises through zero at 2.15 eV, but with an ε₂ of 6.1 that is too damped to count as a plasmon. The lowest zero that is sharp, or has little loss, is the plasmon at 4.28 eV. By axis, the lowest plasmons are: none under 8 eV (a zero at 2.03 eV is too damped) across c and 4.28 eV (a zero at 2.15 eV is too damped) along c.", "Up to 8 eV, the mean ε₂ of the transitions between bands has local peaks of 35 at 0.7 eV, 9.2 at 3.5 eV, 8.0 at 5.5 eV and 7.4 at 7.0 eV. For light polarised along c, the ε₂ of the transitions between bands is already over 1 at 0.3 eV, the lowest energy that is looked at, so no onset is given. It is over 1 at the plasmon, so no clear window, in which it would stay under 1, opens there.", "At 633 nm, by axis, ε is −0.58 + 6.3i across c and −4.2 + 8.2i along c. Depending on the polarisation, it reflects 37% across c and 53% along c, a contrast of 16 points.", "Between 0.5 and 5 eV, a small sphere of it in water absorbs with its most prominent peak at 4.08 eV, where its cross-section for each volume is 55 μm² per μm³ and ε is −1.6 + 5.3i for the polarisation that absorbs most. The sphere's plasmon needs ε₁ near −3.5 and a small ε₂.", "From 2.75 eV to 4.27 eV, ε₁ is negative for one polarisation and positive for another, and that is the widest of several such stretches. But to count as hyperbolic it has to be larger in size than ε₂ in both, and no such range is 0.05 eV wide. Within that stretch it comes nearest at 3.59 eV, where ε is 2.8 + 9.4i across c and −2.5 + 8.4i along c."]}, "run_times": {"this_property": ["r²SCAN single point with independent-particle optics (4 atoms, 864 k-points, 51 bands, k·p interpolation between the k-points): 74 s on 4 vCPUs (Intel Xeon)."]}}